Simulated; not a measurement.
{"formula": "LiCeBiS4", "space_group": "Imma", "property": "spin–orbit splittings at the band edges", "method": {"name": "r²SCAN with spin–orbit coupling", "program": "dft", "known_error": "In our tests on 11 semiconductors with no atom heavier than tellurium, r²SCAN's split-off energies were typically 5% under the measured ones (in Carrier and Wei, arXiv:cond-mat/0403409), while its gaps are usually too narrow, and its spin splittings have had only one test against measurement (Sakano et al., arXiv:1205.3005)."}, "notes": ["The bands, and so the gap, were made self-consistent with spin–orbit coupling, with no atom moved.", "The crystal has an inversion, which with time reversal keeps every level twofold, so no band's spins are split.", "Coordinates of k are in the reciprocal axes of the conventional cell.", "The remaining notes are on the crystal's structure and ground state.", "r²SCAN leaves the 4f electron of trivalent Ce at the Fermi level, which can make an insulator a metal. A partly filled 4f shell has several states in r²SCAN, and a calculation can end in one that is up to 0.1 eV per atom above the lowest.", "With spin–orbit coupling a gap in r²SCAN+rVV10 is usually too narrow, so it needn't be nearer the real one than the gap without."], "caution": "The crystal's structure or ground state is in some doubt; see the notes after the results.", "structure": {"cell": {"a": 7.891, "b": 8.119, "c": 11.293}, "sites": [["Li", "4e", 0, 0.25, 0.6276], ["Ce", "4a", 0, 0, 0], ["Bi", "4c", 0.25, 0.25, 0.25], ["S", "8h", 0, 0.0047, 0.2394], ["S", "8i", 0.2339, 0.25, 0.002]], "relaxed_in": "r²SCAN+rVV10", "starting_structure": "a calculated one from the Alexandria database"}, "values": {"r²SCAN_gap_without_the_coupling_eV": 0.88, "r²SCAN_gap_with_the_coupling_eV": 0.75, "valence_top_at": "zone-boundary point k = (0, 0, 1)", "conduction_bottom_at": "Γ", "valence_spin_splitting_meV": 0, "valence_spin_splitting_coefficient_α_eV_Å": 0, "conduction_spin_splitting_meV": 0, "conduction_spin_splitting_coefficient_α_eV_Å": 0}, "ground_state": {"method": "r²SCAN+rVV10", "program": "dft", "energy_above_hull_meV_per_atom": 59, "magnetic_order": "none"}, "notes_on_the_results": {"notes": ["Without the coupling, neither edge is a threefold level that lies clear of the other bands, so no split-off energy is given.", "The remaining notes are on the crystal's structure and ground state.", "Spin–orbit coupling narrows the gap in r²SCAN+rVV10 little, if at all. In our tests on such compounds of Pb, Bi or Po, that gap was typically 20 to 30% narrower than HSE06's, which may itself be too wide.", "Its Ce comes out tetravalent, with no moment, which is doubtful in a compound without N, O, F or Cl: in our tests Ce was trivalent in all 30 such compounds that had a gap and a measured structure, though most of their formulas ask for that. So the real crystal, if it exists, may have moments on Ce, and then a narrower gap or none, whatever the method's usual error."]}, "run_times": {"this_property": ["r²SCAN single point, 2 runs (14 atoms): 7 s (3×3×3 k-mesh) and 15 s (5×5×5 k-mesh) on 4 vCPUs (Intel Xeon).", "r²SCAN single point with band energies, 2 runs (14 atoms, 4×4×4 k-mesh): 10 s (bands at 33 k-points) and 17 s (bands at 77 k-points) on 16 vCPUs (Intel Xeon).", "r²SCAN+SOC single point with band energies (14 atoms, 48 k-points, with a search for the band edges over many further k-points): 26 s on 16 vCPUs (Intel Xeon).", "Together these used 16 vCPU-minutes."]}}